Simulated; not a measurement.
{"formula": "La4SnGeO", "space_group": "Cmcm", "property": "Mössbauer parameters", "of": {"nucleus": "119Sn"}, "method": {"name": "r²SCAN", "program": "dft", "known_error": "In our tests its isomer shifts missed 27 measured ones by 0.12 mm/s on average, and its splittings were typically a quarter off, and too large for tin(II)."}, "notes": ["The parameters are for atoms at rest. Velocities are for the γ ray of 23.87 keV. The splitting has the sign of eQVzz, for the excited level's tabulated quadrupole moment Q of −132 mb (Stone, IAEA, INDC(NDS)-0833, 2021).", "The hyperfine field rests on the calculated magnetic order, leaves out its orbital and dipolar parts, and isn't given as a value. At Sb in Pd₂MnSb it was 15% too large (Phys. Rev. C 13, OSTI 7362589).", "The isomer shift is against CaSnO₃ or SnO₂, from the density at the nucleus by a straight line that is fitted to the measured shifts of 27 sites. How well it ranks similar crystals hasn't been tested.", "Spin–orbit coupling is left out, which can move the gradients at and beside Sn. In our tests it moved some heavy elements' by next to nothing, and Bi's in Bi₂Se₃ by over half.", "The gradients are those of the magnetic state, whose order, uneven filling of the orbitals or slight distortion can give a site a gradient or an asymmetry that the structure's symmetry forbids.", "The remaining notes are on the crystal's structure and ground state.", "r²SCAN can give a metal moments that are too large, or that the real one lacks, and can choose the wrong order."], "structure": {"cell": {"a": 6.733, "b": 17.647, "c": 6.767}, "sites": [["La", "4c", 0, 0.0611, 0.25], ["La", "4c", 0, 0.4235, 0.25], ["La", "8d", 0.25, 0.25, 0], ["Sn", "4c", 0, 0.6114, 0.25], ["Ge", "4c", 0, 0.8821, 0.25], ["O", "4c", 0, 0.2862, 0.25]], "relaxed_in": "r²SCAN", "starting_structure": "a calculated one from the Alexandria database"}, "values": {"sites": {"Sn": {"isomer_shift_mm_per_s": 1.85, "quadrupole_splitting_mm_per_s": -0.36, "Vzz_1e21_V_per_m2": 4.14, "asymmetry": 0.56, "Vzz_axis": "along a", "contact_hyperfine_field_T": null}}}, "ground_state": {"method": "r²SCAN", "program": "dft", "energy_above_hull_meV_per_atom": 74, "magnetic_order": "ferromagnetic"}, "notes_on_the_results": {"notes": ["At Sn the calculation gives a contact hyperfine field of −3.7 T, counted as positive along the crystal's net spin moment.", "By Löwdin's projections, Sn's valence shell holds 1.39 s and 3.25 p electrons, of which the p orbital along the axis of Vzz holds 1.07 electrons, and the two across it 1.09 each on average. These counts move charge from anions to cations, so they compare only between sites with like neighbours, and to about 0.03 electron. In our tests an imbalance of under 0.2 electron followed the gradient poorly. In a few test crystals an s electron was worth about +3.6 mm/s of shift, and a p electron −0.4."]}, "run_times": {"this_property": ["r²SCAN single point with electric field gradients, 2 runs (14 atoms, spin-polarised): 55 s (216 k-points) and 2.2 min (480 k-points) on 16 vCPUs.", "r²SCAN single point (14 atoms, 240 k-points, spin-polarised): 75 s on 16 vCPUs (AMD EPYC).", "Together these used 69 vCPU-minutes."]}}